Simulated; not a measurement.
{"formula": "TiVNi6", "space_group": "P-6m2", "property": "plasma frequency and Fermi velocity", "method": {"name": "r²SCAN", "program": "The DFT code and BoltzTraP2 26.3.1", "known_error": "In our tests on 28 metals, its plasma frequencies missed the measured ones by 13% in the median and were mostly too high, most of all in the magnets Fe and FeSn, at 1.7 and 2.6 times the measured."}, "notes": ["BoltzTraP2 interpolated the bands from 480 irreducible k-points. The sums over the Fermi surface are at 300 K, without spin–orbit coupling. The plasma frequency is Drude's, unscreened. All electrons are taken to have one mean free path λ, which isn't calculated. Correlations that make electrons heavier are left out.", "These are the figures of the magnetic order that is given, and can change much with that order.", "The remaining notes are on the crystal's structure and ground state.", "r²SCAN can give a metal moments that are too large, or that the real one lacks, and can choose the wrong order."], "values": {"plasma_frequency_eV": 2.52, "rms_fermi_velocity_1e5_m_per_s": 2.35, "resistivity_times_mean_free_path_1e-16_ohm_m2": 23.6, "lowest_plasma_frequency_eV": 2.5, "highest_plasma_frequency_eV": 2.56, "resistivity_times_mean_free_path_along_best_axis_1e-16_ohm_m2": 18.8, "resistivity_times_mean_free_path_along_worst_axis_1e-16_ohm_m2": 27.0, "spin_polarisation_of_current_percent": 32}, "structure": {"cell": {"a": 4.998, "c": 4.119}, "sites": [["Ti", "1a", 0, 0, 0], ["V", "1d", "1/3", "2/3", 0.5], ["Ni", "3j", 0.5012, 0.4988, 0], ["Ni", "3k", 0.8289, 0.1711, 0.5]], "relaxed_in": "r²SCAN", "starting_structure": "a calculated one from the Alexandria database"}, "ground_state": {"method": "r²SCAN", "program": "dft", "energy_above_hull_meV_per_atom": 20, "magnetic_order": "ferromagnetic"}, "notes_on_the_results": {"notes": ["The plasma frequency is 2.50 eV in the ab plane and 2.56 along c, with a root mean square of 2.52.", "The resistivity times λ is 27.0 × 10⁻¹⁶ Ω m² in the ab plane and 18.8 along c, with a harmonic mean of 23.6.", "The mean plasma frequency is 2.05 eV for the majority spin and 1.47 eV for the minority spin, which add in squares. In these sums the two spins have 0.26 and 0.23 states per eV and atom, with root-mean-square velocities of 2.64 and 1.99 × 10⁵ m/s. With one relaxation time, the current's spin polarisation is 32%, in favour of the majority spin."]}, "run_times": {"this_property": ["r²SCAN single point with band energies, 5 runs (8 atoms, 1,200 k-points, spin-polarised): from 18 s (bands at 84 k-points) to 34 s (bands at 480 k-points) on 16 vCPUs (AMD EPYC), summing to 2.3 min.", "BoltzTraP2, band interpolation and Boltzmann transport, 3 runs (8 atoms, 17 bands): from 6 s (84 irreducible k-points) to 9 s (480 irreducible k-points) on 4 vCPUs (AMD EPYC), summing to 22 s.", "Together these used 38 vCPU-minutes."]}}